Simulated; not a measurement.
{"material": "amorphous In₈₅Ge₁₅ oxide", "family": "amorphous oxide semiconductors", "design": {"base": "In", "second": "Ge", "second_percent": 15, "third": null, "third_percent": 0, "fourth": null, "fourth_percent": 0}, "nominal_atomic_percent": {"Ge": 5.83, "In": 33.01, "O": 61.17}, "method": "One cell of this glass, which learned potentials quenched from the melt and DFT then relaxed. One cell's values scatter about the glass's. Springs kept the hot anions from pairing. So fast a quench leaves more disorder than a real glass has, and the composition may really crystallise or unmix. VASP then calculated the cells in r²SCAN+rVV10 at one k-point, without spin. A cell counts as relaxed if no force is over 0.15 eV/Å. A learned potential proposes how the ions follow a strain or a field, and directions in which it slides are pinned. That can leave one cell's modulus a fifth too high. The moduli are Voigt's averages, an upper bound. Neighbours are counted within 1.32 times the cation's usual distance to its three nearest anions, and their means are over the cations. The mean bond length averages each kind of bond's median. The formation energy is from the elements' crystals and molecules, whose runs had their own cutoff and k-meshes, with no correction. The electrons' responses are plain r²SCAN's. The spectrum is of independent electrons on a finer mesh, with the empty bands raised by HSE06's shift. Tauc's line is fitted where α is 30,000 to 200,000 per cm, and no gap is given where it ends well below the cells' lowest transitions. The index is at 633 nm, from ε∞ in a finite field, with that spectrum's dispersion.", "check_against_measurements": {"summary": "Against measurements on dense films and bulk glasses of oxides and oxynitrides, this method's mean error, and its root-mean-square error in a change, were: density 1% low and 5% (45 cases); Young's modulus 18% low and 21% (29 cases); index 1% high and 3% (34 cases); dielectric constant κ 3% low and 37% (76 cases); Tauc gap 13% low and 23% (31 cases, and 1 with no value). Over amorphous materials of all sorts, they were 1% high and 2% for 50 bond lengths, and 1% high and 13% for 53 coordination numbers. No formation energy or thermal conductivity was compared.", "properties": {"density": {"bar": "met", "least_change_taken_as_resolved": "12%"}, "Young's modulus": {"bar": "missed, with an error in a change of 21% (23% among films), against a bar of 11% and 64% for predicting no change", "least_change_taken_as_resolved": "26%"}, "refractive index": {"bar": "missed, with an error in a change of 4.1% among films, against a bar of 3.5% and 19% for predicting no change", "least_change_taken_as_resolved": "7%"}, "dielectric constant κ": {"bar": "missed, with an error in a change of 37% (45% among films), against a bar of 15% and 90% for predicting no change", "least_change_taken_as_resolved": "57%"}, "mean bond length": {"bar": "missed, with an error in a change of 2.7% among films, against a bar of 2% and 22% for predicting no change", "least_change_taken_as_resolved": "4%"}, "mean coordination number": {"bar": "missed, with an error in a change of 13% (15% among films), against a bar of 10% and 69% for predicting no change", "least_change_taken_as_resolved": "17%"}}}, "atoms_in_the_cell": {"Ge": 6, "In": 34, "O": 63}, "density_g_per_cm3": 6.569, "youngs_modulus_gpa": 94.974, "mean_coordination": 5.575, "mean_bond_length_angstrom": 2.121, "formation_energy_ev_per_atom": -1.773, "bulk_modulus_gpa": 90.914, "shear_modulus_gpa": 35.815, "failures": [], "structure_from_the_learned_potential": {"cubic_cell_side_angstrom": 11.068, "positions_angstrom": {"Ge": [[8.2, 9.571, 1.331], [0.198, 5.646, 2.599], [3.996, 2.151, 10.675], [3.752, 1.93, 5.004], [4.666, 9.423, 7.927], [0.438, 2.403, 8.77]], "In": [[1.401, 7.053, 5.539], [3.869, 9.219, 4.598], [8.08, 5.262, 1.193], [0.691, 1.532, 3.049], [1.797, 9.121, 2.363], [0.723, 5.606, 8.524], [7.252, 9.041, 6.587], [4.08, 6.302, 6.854], [3.291, 4.931, 3.999], [6.264, 1.296, 8.361], [10.942, 7.678, 0.146], [8.954, 3.32, 3.757], [1.373, 0.118, 10.63], [10.273, 9.515, 4.372], [8.514, 7.276, 9.588], [10.585, 8.981, 7.649], [3.558, 3.26, 7.785], [5.268, 3.269, 2.275], [6.494, 3.524, 5.829], [5.577, 7.326, 0.594], [5.189, 10.552, 1.187], [10.692, 2.972, 0.509], [6.257, 5.276, 8.564], [7.194, 7.958, 3.622], [0.969, 3.519, 5.843], [6.563, 0.191, 4.165], [2.496, 8.097, 9.635], [7.498, 1.888, 0.851], [9.167, 6.031, 6.199], [1.851, 10.989, 7.181], [8.844, 3.483, 8.789], [9.351, 1.086, 6.166], [8.736, 10.911, 9.779], [2.74, 5.168, 0.378]], "O": [[5.927, 9.193, 4.888], [6.683, 6.592, 2.18], [6.844, 9.871, 2.586], [10.344, 2.606, 7.414], [9.053, 8.634, 2.643], [0.076, 5.408, 6.504], [2.926, 4.481, 5.996], [10.504, 1.238, 9.928], [3.543, 6.933, 4.9], [2.446, 2.596, 3.839], [7.334, 3.653, 2.308], [5.455, 7.872, 7.628], [1.77, 1.239, 8.864], [8.435, 4.267, 5.483], [4.356, 1.77, 9.005], [3.6, 0.603, 0.363], [8.527, 9.075, 8.285], [4.187, 5.083, 8.659], [10.558, 7.339, 8.918], [5.904, 5.389, 6.47], [9.848, 2.295, 2.254], [1.404, 6.385, 10.336], [9.234, 8.995, 10.9], [6.636, 9.109, 0.296], [1.116, 1.56, 1.016], [3.408, 9.685, 6.697], [0.604, 7.293, 2.11], [1.16, 9.688, 8.766], [8.474, 10.354, 5.234], [1.16, 5.416, 4.07], [9.486, 6.23, 0.119], [4.93, 2.203, 6.484], [10.686, 2.288, 4.793], [5.423, 2.981, 0.23], [5.995, 1.211, 2.247], [8.441, 5.597, 8.189], [10.846, 3.873, 9.664], [8.554, 3.413, 10.918], [3.983, 9.533, 9.502], [7.881, 7.412, 5.465], [7.622, 1.847, 4.931], [3.96, 4.914, 2.076], [6.819, 0.666, 10.298], [9.588, 5.303, 2.923], [0.326, 10.549, 2.98], [10.529, 7.927, 5.78], [1.54, 3.665, 7.979], [0.865, 4.542, 1.42], [2.72, 3.327, 10.549], [2.394, 1.696, 6.226], [6.902, 3.299, 8.103], [8.732, 0.137, 0.945], [3.892, 9.302, 2.397], [3.706, 7.039, 0.035], [10.971, 10.677, 6.37], [1.398, 9.214, 0.293], [5.974, 10.499, 7.489], [2.185, 7.056, 7.619], [4.392, 0.389, 4.429], [8.351, 0.972, 8.016], [1.756, 8.875, 4.471], [4.877, 3.335, 4.291], [6.82, 6.195, 10.372]]}}, "structure_relaxed_by_dft": {"cubic_cell_side_angstrom": 11.057, "positions_angstrom": {"Ge": [[8.227, 9.516, 1.334], [0.218, 5.643, 2.6], [3.945, 2.162, 10.657], [3.734, 1.932, 4.969], [4.653, 9.428, 7.937], [0.427, 2.399, 8.74]], "In": [[1.414, 7.055, 5.524], [3.892, 9.206, 4.573], [8.054, 5.259, 1.193], [0.674, 1.533, 3.041], [1.831, 9.123, 2.343], [0.728, 5.6, 8.498], [7.246, 9.07, 6.602], [4.074, 6.298, 6.873], [3.336, 4.959, 3.985], [6.271, 1.285, 8.447], [10.941, 7.649, 0.15], [8.938, 3.338, 3.769], [1.374, 0.125, 10.615], [10.272, 9.509, 4.363], [8.475, 7.267, 9.6], [10.568, 8.954, 7.639], [3.537, 3.239, 7.756], [5.263, 3.271, 2.23], [6.466, 3.511, 5.833], [5.534, 7.318, 0.68], [5.248, 10.567, 1.083], [10.706, 3.0, 0.499], [6.208, 5.23, 8.629], [7.207, 7.967, 3.649], [0.97, 3.538, 5.79], [6.54, 0.205, 4.136], [2.492, 8.106, 9.627], [7.642, 1.865, 0.965], [9.143, 6.031, 6.219], [1.842, 10.971, 7.149], [8.829, 3.517, 8.795], [9.319, 1.078, 6.173], [8.737, 10.879, 9.794], [2.761, 5.16, 0.323]], "O": [[5.937, 9.22, 4.895], [6.681, 6.585, 2.228], [6.871, 9.866, 2.569], [10.291, 2.596, 7.4], [9.077, 8.586, 2.657], [0.061, 5.399, 6.479], [2.932, 4.493, 5.979], [10.501, 1.24, 9.911], [3.585, 6.944, 4.9], [2.426, 2.614, 3.811], [7.318, 3.668, 2.324], [5.441, 7.872, 7.64], [1.766, 1.229, 8.83], [8.387, 4.289, 5.48], [4.339, 1.756, 8.99], [3.577, 0.606, 0.364], [8.514, 9.068, 8.299], [4.136, 5.048, 8.686], [10.517, 7.298, 8.876], [5.878, 5.357, 6.525], [9.767, 2.294, 2.213], [1.396, 6.383, 10.317], [9.258, 8.958, 10.886], [6.676, 9.041, 0.279], [1.096, 1.558, 1.023], [3.41, 9.675, 6.683], [0.638, 7.29, 2.112], [1.162, 9.666, 8.746], [8.469, 10.347, 5.214], [1.192, 5.411, 4.069], [9.471, 6.214, 0.127], [4.9, 2.192, 6.45], [10.662, 2.298, 4.763], [5.353, 3.04, 0.189], [6.01, 1.221, 2.219], [8.39, 5.594, 8.205], [10.833, 3.883, 9.636], [8.545, 3.411, 10.908], [3.984, 9.559, 9.525], [7.865, 7.422, 5.503], [7.612, 1.845, 4.935], [3.966, 4.949, 2.042], [6.803, 0.647, 10.399], [9.593, 5.294, 2.93], [0.35, 10.543, 2.985], [10.53, 7.919, 5.756], [1.521, 3.654, 7.927], [0.883, 4.537, 1.415], [2.629, 3.302, 10.514], [2.363, 1.688, 6.184], [6.886, 3.273, 8.114], [8.803, 0.089, 0.954], [3.948, 9.262, 2.336], [3.72, 7.021, 11.03], [10.943, 10.666, 6.364], [1.4, 9.209, 0.286], [5.962, 10.512, 7.513], [2.179, 7.059, 7.603], [4.365, 0.384, 4.382], [8.33, 0.92, 8.037], [1.786, 8.872, 4.45], [4.876, 3.337, 4.25], [6.788, 6.17, 10.423]]}}, "run_times": ["melt and quench on the learned potential PET-MAD-S 1.6 (with VASP's single points, to correct its pressure), 6 runs (103 atoms): 2,608 to 4,383 s each on 16 vCPUs (AMD EPYC, Intel Xeon).", "r²SCAN+rVV10 relaxation in VASP, 6 runs (103 atoms): 810 to 4,947 s each on 16 vCPUs (AMD EPYC, Intel Xeon).", "r²SCAN response to a field in VASP, 4 runs (103 atoms): 1,202 to 3,945 s each on 16 vCPUs (AMD EPYC, Intel Xeon).", "r²SCAN+rVV10 force constants in VASP, 4 runs (103 atoms): 1,334 to 2,073 s each on 16 vCPUs (AMD EPYC, Intel Xeon).", "r²SCAN+rVV10 elastic constants in VASP, 6 runs (103 atoms): 2,279 to 4,012 s each on 16 vCPUs (AMD EPYC, Intel Xeon).", "HSE06 levels in VASP, 4 runs (103 atoms): 304 to 549 s each on 16 vCPUs (AMD EPYC, Intel Xeon).", "r²SCAN optical spectrum in VASP, 4 runs (103 atoms): 1,552 to 2,577 s each on 16 vCPUs (AMD EPYC, Intel Xeon)."]}